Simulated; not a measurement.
{"formula": "P", "space_group": "P2/m", "property": "electronic permittivity and Born charges", "method": {"name": "HSE06 perturbation theory, with the ions held, on the structure from r²SCAN+rVV10", "program": "dft", "known_error": "In our tests of HSE06 on 19 crystals without moments, the electronic permittivity was typically 2% from the measured one, and at worst 35% too low."}, "notes": ["The indices and the reflectance, at normal incidence, hold well below the gap and above the vibrations, and the polarisability is by Clausius and Mossotti's relation. A single permittivity is a mean over directions, and the single index and the reflectance follow from the mean electronic permittivity. The principal indices are listed lowest first, and the birefringence is their spread.", "Tensors have x along a and y in the plane of a and b, and a Born tensor is that of the atom at its site's listed position, with a row for each direction of the field. An element's sites are numbered in the structure's order.", "The structure's stability wasn't tested in HSE06."], "caution": "Some of these results are doubtful; see the notes after them.", "values": {"electronic_permittivity": 10.8, "refractive_index": 3.28, "principal_refractive_indices": [2.812, 3.314, 3.656], "birefringence": 0.844, "reflectance_below_the_gap": 0.284, "electronic_polarisability_Å3_per_formula_unit": 3.69, "electronic_permittivity_tensor": [[13.1, 0, -1.28], [0, 11.0, 0], [-1.28, 0, 8.22]], "born_charges_e": [{"site": "P1", "mean": -0.06, "tensor": [[0.06, 0, 0.34], [0, -0.04, 0], [0.11, 0, -0.2]]}, {"site": "P2", "mean": 0.06, "tensor": [[-0.06, 0, -0.34], [0, 0.04, 0], [-0.11, 0, 0.2]]}]}, "measured": ["Measured on P (white, I-43m): refractive index 2.144 (at 589 nm, 298 K).", "Measured on P (black phosphorus, Cmce): size of the birefringence 0.245 (at 520 nm)."], "structure": {"cell": {"a": 4.509, "b": 3.294, "c": 5.604, "beta": 103.94}, "sites": [["P", "2m", 0.0298, 0, 0.306], ["P", "2n", 0.3572, 0.5, 0.3055]], "relaxed_in": "r²SCAN+rVV10", "starting_structure": "a calculated one from the Alexandria database"}, "ground_state": {"method": "r²SCAN+rVV10", "program": "dft", "energy_above_hull_meV_per_atom": 14, "magnetic_order": "none"}, "notes_on_the_results": {"notes": ["Light that passes straight through the layers has indices of 3.314 and 3.585, which differ by 0.271.", "Where the gap without exact exchange is narrow or closed, as it is here, HSE06's electronic permittivity can be far off.", "The remaining notes are on the crystal's structure and ground state.", "The crystal lies 14 meV per atom above another structure of this formula, in space group P2/c.", "In r²SCAN+rVV10, a gap as narrow as this crystal's is often half the real one, or less."]}, "run_times": {"this_property": ["HSE06 single point (4 atoms, 96 k-points): 9 s on 16 vCPUs (Intel Xeon).", "HSE06 DFPT permittivity and Born charges with their ground state (4 atoms, 96 k-points, 800-point non-uniform k-mesh for the field's response in a reduced basis, 36-point k-mesh for the exact exchange in that response): 5.1 min on 16 vCPUs (AMD EPYC).", "Together these used 84 vCPU-minutes."]}}